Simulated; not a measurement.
{"material": "amorphous SiO₂/largely crystalline HfO₂ with an oxide layer of 75% In and 25% Ti", "family": "dipole layers between amorphous silica and largely crystalline hafnia", "design": {"dopant": "In", "codopant": "Ti", "share": 25}, "added_cations_1e14_per_cm2": {"In": 5.44, "Ti": 1.81}, "method": "Learned potentials made this structure. NEP89 quenched the two films, and PET-MAD relaxed them, and then, with every mass set to 25 u, melted the middle of the stack at 5000 K, held it at 3200 K for 4.5 ps, cooled it to 1400 K in 9 ps and then to 100 K, and relaxed it. r²SCAN at 500 eV (PAW, Γ point, dipole correction) then relaxed it for up to 12 steps, towards 0.12 eV/Å. Atoms tagged 0 stayed where the potentials put them, and those tagged 2 moved as one body. The undoped stacks' and crystalline oxides' values were calculated beforehand in the DFT code, with the same PAW files. A threshold shift is the vacuum step of a blank, which is the same stack with a layer of HfO₂, less this stack's.", "check_against_measurements": "This method missed its check: for six elements, differences between mean shifts were 0.32 V off, where 0.25 was allowed and predicting no change gives 0.44. That supports a large change's direction, and not its size. The other quantities are unchecked. No measured shift was compared for In. Measured with Ti alone, in other stacks: about +0.25 V for 1 nm of its oxide (Maeng et al., Applied Physics Letters 96, 082905, 2010).", "limits": "There is no silicon channel, gate metal or fixed charge, and the layer was put at the interface by hand. The potentials have no explicit long-range electrostatics. PET-MAD's energies favour large dipoles more than r²SCAN's do, so it probably exaggerates differences between layers. The slab's free faces can set its gap. The melt's height is fixed by an assumed volume for each oxide, which the added thickness mostly repeats.", "note": "This is one small glass. Its step scatters from glass to glass by 0.6 to 1.2 V, depending on the layer, so only the mean of many is a prediction. A state's shares are as the DFT code divides it among the atoms, and another division would give other shares.", "zero_of_the_shifts": "The blank only adds HfO₂ to HfO₂, which should shift nothing, yet its vacuum step lies 0.26 ± 0.05 V from that of the stack with no layer, for an unknown cause. So the zero of these shifts is unsure by about that much, and those from the blank were mostly more negative than the measured ones. This layer's mean shift is negative from the blank and positive from the stack with no layer, so the calculation doesn't show which way it moves a threshold.", "threshold_shift_of_all_cells_V": {"mean": -0.043, "standard_error": 0.065, "cells": 127, "mean_from_the_stack_with_no_layer": 0.22}, "r2SCAN": {"vacuum_step_hafnia_less_silica_eV": -0.289, "slab_gap_eV": 3.059, "highest_filled_state_shares": {"O": 0.95, "Si": 0.0, "Hf": 0.04, "In": 0.0, "Ti": 0.0}, "lowest_empty_state_shares": {"O": 0.48, "Si": 0.03, "Hf": 0.03, "In": 0.3, "Ti": 0.17}, "threshold_shift_V": -0.977, "largest_force_left_eV_per_angstrom": 2.705, "dopants": {"In": {"effective_coordination_number": 4.63, "oxygen_bond_angstrom": 2.09, "share_of_its_oxygens_on_Si": 0.23, "share_of_its_oxygens_on_Hf": 0.73}, "Ti": {"effective_coordination_number": 5.2, "oxygen_bond_angstrom": 1.933, "share_of_its_oxygens_on_Si": 0.09, "share_of_its_oxygens_on_Hf": 0.82}}, "Si_O_Si_bridges": 45, "oxygens_on_one_Si": 6, "O_O_bonds": 0}, "structure_from_the_learned_potentials": {"cell_angstrom": [10.5, 10.5, 29.0], "elements": "O O Si O O O O O O Si Si O Si Si Si O O O Si O O O Si O O O Si Si O O Si O O O Si O Si O O Si O O O O O Si O Si O Si Si O O Si Si Si O O O O O Si O O O O Si Si O O O O Hf O O Hf Hf O O Hf O O O Hf O O O O O O O O O Hf O O O Hf Hf O O Hf O Hf O O Hf O Hf O Hf O O O Hf O Hf Hf O O O O O Hf Hf O Hf Hf Hf Hf O O O O O O Hf O O O O Hf O O O O In O Ti O In O In Ti O O In In O O O O O O In", "tags": "011110111000001011111011111000010110111000100010011000110110111011010101211221211111222112112222112221111222212121111222221121121111112211222222111111111111111111111", "positions_angstrom": [[4.499, 5.243, 8.104], [2.099, 2.628, 9.63], [6.248, 3.769, 11.38], [2.889, 8.933, 12.066], [1.83, 7.93, 10.235], [5.368, 9.921, 7.934], [2.465, 5.753, 14.994], [8.918, 0.599, 10.585], [10.397, 6.149, 10.228], [0.792, 3.009, 8.754], [7.914, 2.068, 6.48], [8.447, 5.785, 8.613], [2.76, 0.124, 5.74], [0.438, 2.083, 5.97], [8.866, 6.666, 9.97], [2.792, 8.955, 5.326], [7.918, 6.272, 14.043], [8.851, 8.351, 9.958], [1.364, 6.332, 10.845], [7.934, 6.344, 11.256], [1.706, 2.368, 12.216], [0.823, 3.657, 5.585], [3.5, 8.206, 10.683], [6.056, 0.976, 9.964], [8.044, 9.393, 12.373], [7.556, 3.188, 10.602], [2.245, 1.664, 10.903], [3.788, 9.513, 8.127], [1.086, 4.467, 8.036], [6.609, 2.054, 5.475], [2.963, 7.455, 6.157], [4.444, 6.95, 10.368], [4.731, 3.863, 5.85], [5.682, 2.439, 12.207], [4.115, 5.432, 9.69], [4.02, 1.155, 5.321], [1.786, 2.119, 13.841], [10.474, 9.121, 11.828], [6.157, 7.718, 12.808], [8.201, 5.135, 7.156], [9.337, 1.757, 5.727], [6.716, 5.608, 6.587], [9.354, 2.538, 12.359], [8.079, 3.522, 7.184], [2.84, 0.066, 7.359], [6.01, 0.874, 8.35], [5.06, 4.321, 10.398], [5.057, 2.26, 6.008], [9.622, 5.495, 6.386], [8.957, 2.279, 10.857], [5.296, 1.041, 11.395], [3.342, 8.028, 7.634], [1.396, 0.926, 5.28], [5.08, 5.308, 6.575], [1.452, 9.325, 11.291], [7.11, 6.358, 12.691], [7.493, 1.018, 7.671], [3.782, 9.458, 9.743], [5.559, 1.466, 16.303], [1.676, 6.366, 6.174], [2.522, 5.404, 10.131], [6.623, 9.275, 13.151], [9.99, 2.886, 9.726], [4.261, 6.503, 5.776], [3.757, 1.224, 11.101], [5.313, 4.108, 15.843], [0.707, 5.04, 6.523], [9.017, 9.55, 11.111], [0.707, 1.94, 7.552], [9.111, 8.975, 16.232], [5.08, 1.998, 7.62], [5.593, 10.283, 12.349], [9.14, 4.591, 22.182], [5.686, 10.021, 20.006], [1.111, 0.694, 14.153], [3.888, 2.004, 23.287], [7.388, 2.005, 23.289], [0.809, 3.263, 14.487], [5.637, 5.953, 23.662], [4.026, 6.116, 19.604], [2.291, 7.206, 19.526], [7.579, 2.063, 17.666], [7.457, 7.397, 17.703], [9.144, 8.796, 18.339], [0.384, 8.727, 21.906], [9.141, 3.149, 23.711], [3.888, 8.726, 21.902], [4.215, 4.591, 18.302], [10.415, 5.193, 17.866], [3.892, 6.005, 21.703], [9.09, 2.077, 19.719], [3.966, 9.836, 18.086], [7.382, 8.725, 21.904], [9.132, 9.839, 22.189], [7.386, 6.007, 21.703], [9.133, 0.705, 23.661], [3.717, 2.173, 18.044], [0.364, 6.272, 19.52], [5.636, 9.843, 22.192], [7.392, 3.476, 21.895], [2.137, 3.146, 23.705], [0.447, 1.061, 19.587], [5.71, 2.033, 19.568], [5.682, 3.097, 17.831], [9.118, 4.783, 20.007], [0.388, 6.007, 21.702], [5.64, 4.593, 22.18], [5.637, 0.708, 23.668], [0.385, 7.25, 23.292], [0.315, 7.745, 18.084], [3.886, 7.251, 23.292], [0.573, 2.658, 18.258], [9.132, 8.395, 23.716], [5.708, 4.912, 20.194], [9.103, 3.551, 18.226], [2.116, 4.759, 19.954], [7.37, 6.016, 19.557], [0.386, 2.003, 23.285], [2.136, 5.951, 23.658], [3.89, 3.475, 21.893], [2.136, 0.704, 23.658], [0.384, 0.756, 21.702], [2.214, 4.158, 16.93], [7.413, 0.916, 19.514], [7.383, 7.25, 23.293], [9.038, 7.314, 19.767], [5.26, 2.552, 14.682], [2.136, 9.838, 22.186], [5.641, 8.701, 18.316], [0.621, 4.758, 15.931], [4.293, 7.212, 17.602], [9.086, 10.061, 19.969], [2.107, 10.079, 19.995], [0.338, 10.335, 17.937], [3.894, 0.756, 21.704], [2.136, 8.394, 23.714], [3.868, 0.802, 19.567], [2.219, 2.05, 20.01], [7.384, 0.756, 21.705], [0.388, 3.476, 21.891], [5.633, 8.398, 23.72], [2.14, 4.59, 22.18], [9.136, 5.953, 23.66], [5.639, 3.151, 23.706], [1.469, 0.246, 10.575], [5.713, 7.374, 19.768], [1.546, 7.407, 14.327], [6.733, 9.691, 14.709], [7.347, 0.617, 15.969], [9.106, 0.978, 15.664], [8.478, 7.085, 15.789], [10.385, 6.479, 15.212], [9.191, 2.636, 14.373], [2.363, 3.374, 18.621], [9.281, 3.834, 16.082], [3.351, 2.256, 14.246], [3.853, 5.524, 16.42], [2.14, 8.784, 18.087], [1.455, 6.527, 12.401], [7.241, 4.556, 18.124], [7.222, 10.052, 17.86], [6.346, 4.893, 12.55], [7.172, 1.955, 14.479], [1.851, 8.83, 15.787], [0.299, 10.229, 15.795]]}, "structure_after_r2SCAN": {"cell_angstrom": [10.5, 10.5, 29.0], "elements": "O O Si O O O O O O Si Si O Si Si Si O O O Si O O O Si O O O Si Si O O Si O O O Si O Si O O Si O O O O O Si O Si O Si Si O O Si Si Si O O O O O Si O O O O Si Si O O O O Hf O O Hf Hf O O Hf O O O Hf O O O O O O O O O Hf O O O Hf Hf O O Hf O Hf O O Hf O Hf O Hf O O O Hf O Hf Hf O O O O O Hf Hf O Hf Hf Hf Hf O O O O O O Hf O O O O Hf O O O O In O Ti O In O In Ti O O In In O O O O O O In", "tags": "011110111000001011111011111000010110111000100010011000110110111011010101211221211111222112112222112221111222212121111222221121121111112211222222111111111111111111111", "positions_angstrom": [[4.499, 5.243, 8.104], [2.057, 2.607, 9.66], [6.29, 3.654, 11.35], [3.059, 8.705, 12.079], [1.89, 7.749, 10.198], [5.368, 9.921, 7.934], [2.77, 5.088, 14.77], [9.052, 0.489, 10.545], [10.462, 6.016, 10.14], [0.792, 3.009, 8.754], [7.914, 2.068, 6.48], [8.447, 5.785, 8.613], [2.76, 0.124, 5.74], [0.438, 2.083, 5.97], [8.973, 6.608, 9.927], [2.792, 8.955, 5.326], [7.922, 6.282, 13.924], [8.975, 8.268, 9.883], [1.441, 6.249, 10.728], [8.029, 6.234, 11.182], [2.141, 2.254, 12.296], [0.823, 3.657, 5.585], [3.417, 8.091, 10.572], [6.232, 0.898, 9.946], [8.091, 9.255, 12.223], [7.638, 3.035, 10.689], [2.406, 1.622, 10.852], [3.788, 9.513, 8.127], [1.086, 4.467, 8.036], [6.609, 2.054, 5.475], [2.963, 7.455, 6.157], [4.474, 6.88, 10.302], [4.731, 3.863, 5.85], [5.705, 2.319, 12.18], [4.165, 5.36, 9.694], [4.02, 1.155, 5.321], [2.208, 1.38, 13.637], [10.553, 8.986, 11.83], [6.147, 7.559, 12.556], [8.201, 5.135, 7.156], [9.337, 1.757, 5.727], [6.716, 5.608, 6.587], [9.683, 2.422, 12.219], [8.079, 3.522, 7.184], [2.84, 0.066, 7.359], [6.01, 0.874, 8.35], [5.157, 4.213, 10.324], [5.057, 2.26, 6.008], [9.622, 5.495, 6.386], [9.058, 2.155, 10.79], [5.387, 0.93, 11.311], [3.342, 8.028, 7.634], [1.396, 0.926, 5.28], [5.08, 5.308, 6.575], [1.591, 9.523, 11.889], [7.148, 6.243, 12.547], [7.493, 1.018, 7.671], [3.789, 9.404, 9.731], [6.04, 0.903, 16.191], [1.676, 6.366, 6.174], [2.593, 5.219, 10.11], [6.673, 9.05, 12.956], [9.951, 2.856, 9.628], [4.261, 6.503, 5.776], [3.935, 1.226, 10.783], [5.894, 3.547, 15.46], [0.707, 5.04, 6.523], [9.162, 9.426, 11.044], [0.707, 1.94, 7.552], [9.745, 7.94, 15.814], [5.08, 1.998, 7.62], [5.682, 10.185, 12.276], [9.734, 3.604, 21.732], [6.308, 9.085, 19.572], [1.443, -0.069, 13.422], [4.482, 1.018, 22.838], [7.982, 1.019, 22.84], [1.127, 2.036, 14.599], [6.231, 4.967, 23.213], [4.558, 5.306, 19.216], [2.883, 6.37, 19.189], [8.144, 1.328, 17.404], [7.992, 6.611, 17.388], [9.775, 7.925, 17.887], [0.978, 7.741, 21.456], [9.735, 2.162, 23.262], [4.482, 7.74, 21.453], [4.723, 3.982, 17.799], [11.183, 4.299, 17.531], [4.486, 5.019, 21.254], [9.696, 1.194, 19.38], [4.597, 9.125, 17.639], [7.976, 7.739, 21.455], [9.726, 8.853, 21.739], [7.98, 5.02, 21.254], [9.727, -0.281, 23.212], [4.356, 1.529, 17.814], [1.012, 5.435, 19.141], [6.23, 8.857, 21.742], [7.986, 2.49, 21.446], [2.731, 2.16, 23.256], [1.008, 0.159, 19.166], [6.308, 1.126, 19.275], [6.263, 2.549, 17.817], [9.709, 3.9, 19.589], [0.982, 5.021, 21.253], [6.234, 3.607, 21.731], [6.231, -0.278, 23.218], [0.979, 6.264, 22.842], [0.991, 6.916, 17.697], [4.48, 6.265, 22.842], [1.106, 1.758, 17.778], [9.726, 7.408, 23.267], [6.307, 3.826, 19.645], [9.705, 2.693, 17.904], [2.694, 3.876, 19.525], [7.971, 5.213, 19.152], [0.98, 1.017, 22.836], [2.73, 4.965, 23.209], [4.484, 2.489, 21.444], [2.73, -0.282, 23.209], [0.978, -0.23, 21.253], [2.894, 3.161, 16.381], [8.021, 0.033, 19.119], [7.977, 6.264, 22.843], [9.672, 6.422, 19.325], [5.583, 1.884, 14.537], [2.73, 8.852, 21.737], [6.217, 7.894, 17.901], [1.185, 3.847, 15.623], [4.707, 6.572, 17.149], [9.639, 9.142, 19.549], [2.675, 9.179, 19.491], [0.704, 9.539, 17.499], [4.488, -0.23, 21.255], [2.73, 7.408, 23.265], [4.434, -0.004, 19.155], [2.739, 1.168, 19.558], [7.978, -0.23, 21.256], [0.982, 2.49, 21.442], [6.227, 7.411, 23.271], [2.734, 3.604, 21.731], [9.73, 4.967, 23.211], [6.233, 2.164, 23.257], [1.612, 0.204, 10.758], [6.253, 6.448, 19.318], [1.733, 6.737, 14.207], [6.8, 9.267, 14.549], [7.623, -0.006, 15.736], [9.419, 0.141, 15.164], [8.936, 6.033, 15.551], [10.732, 5.444, 14.816], [9.442, 1.99, 14.129], [2.839, 2.549, 18.15], [9.711, 3.151, 15.814], [3.707, 1.272, 14.137], [4.367, 4.834, 15.946], [2.822, 7.939, 17.602], [1.487, 6.254, 12.3], [7.919, 3.882, 17.657], [7.774, 9.27, 17.389], [6.387, 4.791, 12.481], [7.458, 1.307, 14.152], [2.297, 8.307, 15.396], [0.587, 9.484, 15.396]]}, "run_times": ["melt and quench of 2 cells with the learned potential PET-MAD, 64 runs (165 atoms): 2,012 to 5,506 s each on 4 vCPUs (AMD EPYC, Intel Xeon).", "r²SCAN relaxation, 127 runs (165 atoms): 102 to 1,129 s each on 16 vCPUs (AMD EPYC, Intel Xeon).", "HSE06 single point, 4 runs (165 atoms): 474 to 1,427 s each on 16 vCPUs (AMD EPYC, Intel Xeon)."]}